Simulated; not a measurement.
{"formula": "CuBSe2", "space_group": "Pna2_1", "property": "point defect", "of": {"defect": "F on Se's site", "site": ["Se", "4a", 0.1072, 0.144, 0.607]}, "method": {"name": "r²SCAN supercell at one k-point, searched from several starting structures in PBEsol, corrected for its size, and set against HSE06's band edges", "program": "VASP 6.6.1, with our DFT code for the band edges and the permittivity, and pydefect 0.10.1 for the correction"}, "notes": ["F₂ is taken as no richer than at 1000 K and 1 bar, and all else is at 0 K.", "The remaining notes are on the crystal's structure and ground state.", "r²SCAN puts Cu's and Ag's filled d levels too high, so such a compound's gap is typically 0.6 to 1.1 eV too narrow, and can close."], "caution": "Some of these results are doubtful; see the notes after them.", "values": {"host_band_gap_eV": 2.6, "stable_charges": [1, -1, -2], "transition_levels": [{"charges": "+1/-1", "above_valence_band_eV": 1.14, "below_conduction_band_eV": 1.47}, {"charges": "-1/-2", "above_valence_band_eV": 2.07, "below_conduction_band_eV": 0.54}], "formation_energy_with_fermi_level_at_valence_band_top_eV": {"+1": 1.22, "0": 2.6, "-1": 3.49, "-2": 5.55, "-3": 8.26}, "formation_energy_with_fermi_level_in_mid_gap_eV": 2.19, "growth_for_these_energies": {"favours_the_defect": "most", "chemical_potentials_from_elements_at_0_K_eV": {"F": -3.94, "Se": -0.31}, "in_equilibrium_with": ["the phases into which the crystal would decompose, in its place", "solid BSe from our own calculations", "solid BF₃ from the Materials Project", "solid B₇Se₃ from our own calculations"]}, "unpaired_electrons": {"+1": 0, "-1": 0, "-2": 1}, "capture_of_a_carrier": {"charge_before": 0, "captures": "hole", "zero_phonon_line_eV": 1.38, "relaxation_energy_eV": 0.36, "mean_phonon_energy_meV": 41, "huang_rhys_factor": 8.9, "classical_barrier_to_nonradiative_capture_eV": 0.71, "emission_peak_if_radiative_eV": 1.02, "emission_width_at_300_K_eV": 0.35}}, "structure": {"cell": {"a": 6.137, "b": 7.381, "c": 5.986}, "sites": [["Cu", "4a", 0.0876, 0.1257, 0], ["B", "4a", 0.0647, 0.6266, 0.0084], ["Se", "4a", 0.0577, 0.6044, 0.6558], ["Se", "4a", 0.1072, 0.144, 0.607]], "relaxed_in": "r²SCAN", "starting_structure": "a calculated one from the Alexandria database"}, "ground_state": {"method": "r²SCAN", "program": "our DFT code", "energy_above_hull_meV_per_atom": 44, "magnetic_order": "none"}, "notes_on_the_results": {"notes": ["Charges from +1 to −3 were calculated, in a supercell of 64 atoms whose images lie 11.3 Å apart. There, at one mean-value k-point, away from Γ, VASP relaxed 21 defect structures with PBEsol, and then, with r²SCAN, the best at each charge that the defect held. A relaxation stops, often at its first step in the second functional, once it is predicted to gain under 4 meV more in the first or 8 meV in the second, and that gain is counted. One that runs out of steps may have up to 50 meV left. The size correction (after Kumagai and Oba) uses a static permittivity of 9.3 to 9.8 by axis. Of two sites it is on the one that is lowest at a charge of +1, by 0.23 eV in PBEsol. Its other charges were started only there, and on another site its levels may differ.", "Aligned by the mean electrostatic potential, HSE06's valence-band top lies 0.55 eV below r²SCAN's, and its conduction-band bottom 0.19 eV above r²SCAN's, whose gap is 1.86 eV with the supercell's settings. Unless it is said below, a deep level stays put while those edges move, so its depth changes by that edge's shift.", "The level (+1/−1) takes more than one electron at once (negative U), and there the charge 0 lies 0.25 eV higher.", "At a charge of +1, it has 1 B at 1.37 Å, where Se had 2 B at 2.09 Å and 2 Cu at 2.36 to 2.41 Å (of which 2 Cu are now 3.00 to 3.58 Å away and 1 B is now 3.14 Å away), and lies 0.8 Å off the site. At a charge of −1, it has 1 B at 1.38 Å and 1 Cu at 2.47 Å, where Se had 2 B at 2.09 Å and 2 Cu at 2.36 to 2.41 Å (of which 1 Cu is now 2.62 Å away and 1 B is now 2.72 Å away), and lies 1.0 Å off the site, and 2 Cu atoms have moved 1.3 to 1.4 Å off their sites. At a charge of −2, with one unpaired electron and 38% of the atoms' spin on one B and one Cu, it has 1 B at 1.37 Å and 1 Cu at 2.42 Å, where Se had 2 B at 2.09 Å and 2 Cu at 2.36 to 2.41 Å (of which 1 Cu is now 2.70 Å away and 1 B is now 2.77 Å away), and lies 0.9 Å off the site, and one Cu atom has moved 1.5 Å off its site.", "At a charge of −3 it or the atoms near it can rearrange, but the best such structure that was found misses being stable by 0.10 eV where it comes nearest: it has 1 B at 1.37 Å and 2 Cu at 2.49 Å, where Se had 2 B at 2.09 Å and 2 Cu at 2.36 to 2.41 Å (of which 1 B is now 2.78 Å away), and lies 1.0 Å off the site, and one Cu atom has moved 1.7 Å off its site.", "These energies put the crystal 44 meV per atom above its competing phases of other formulas, so it is taken as level with them, which narrows the chemical potentials' range or fixes them.", "At a charge of 0 the defect can capture a hole from the valence-band top, which frees 1.38 eV. The atoms then move, by 3.1 amu^½ Å in mass-weighted distance, and give 0.36 eV to phonons, so the emission peaks at 1.02 eV. By the forces that set off that motion, the phonons' mean energy is 41 meV, and so the Huang–Rhys factor is 8.9. That makes the band 0.29 eV wide at half its height in the cold, and 0.35 eV at 300 K. The two states' parabolas cross 0.71 eV up, which is the classical barrier to capture without light. Any error in HSE06's gap passes into these energies. This capture is at the level (+1/0), 1.38 eV above the valence-band top and 1.22 eV below the conduction-band bottom. That isn't among the levels above, since the state at a charge of 0 misses being stable by 0.25 eV where it comes nearest. In that state, with one unpaired electron and 66% of the atoms' spin on one B, it has 1 B at 1.37 Å, where Se had 2 B at 2.09 Å and 2 Cu at 2.36 to 2.41 Å (of which 2 Cu are now 3.12 to 3.46 Å away and 1 B is now 2.85 Å away), and lies 0.8 Å off the site. Stiff modes rule the phonons' mean energy, so the Huang–Rhys factor is a lower bound. In our tests in GaN, this method's emission peaks were 0.15 to 0.9 eV too low.", "The size correction reaches 2.0 eV, so the energy at a charge of −3 is less sure. Only the nearest neighbours are listed, so longer bonds may be left out. HSE06 often makes so wide a gap too narrow, by a few tenths of an eV or, in the widest, by over 2 eV, so levels may lie further from one edge or both than is given, and one just inside the true gap may be missed. The edges' error also passes into the formation energies of charged states, and of those with a shallow or localised carrier.", "Another form of this crystal is 2 meV per atom lower, so this one may be unstable to a distortion that this supercell can't hold."], "on_the_method": {"known_error": "Twenty donors' levels were 0.15 eV from measured ones on average, but the seven deeper than 0.1 eV were 0.4 off and the worst 1.4; formation energies were 0.5 eV off for Schottky and Frenkel pairs, nearly all in halides, and a like calculation of neutral oxygen vacancies was 0.8 eV off."}}, "run_times": {"this_property": ["Our DFT code, r²SCAN single point (16 atoms, 36 k-points): 13 s on 4 vCPUs (AMD EPYC).", "Our DFT code, HSE06 single point with band energies (16 atoms, 32 k-points, bands at 4 k-points): 2.3 min on 16 vCPUs (AMD EPYC).", "Our DFT code, r²SCAN single point with band energies (16 atoms, 64 k-points, bands at 4 k-points): 21 s on 4 vCPUs (AMD EPYC).", "Our DFT code, r²SCAN DFPT Γ-point phonons, permittivity and Born charges with their ground state (16 atoms, 72 k-points, further k-points of its own for the field's response): 2.1 min on 16 vCPUs (AMD EPYC).", "pydefect, finite-size charge corrections, 24 runs: 2 to 3 s each on 4 vCPUs (AMD EPYC), summing to 55 s.", "Its runs, timed or not, include those on the perfect crystal, and any on an element, but not those behind its hull of competing phases."]}}